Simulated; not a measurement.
{"formula": "FrCuAmS3", "space_group": "Cmcm", "property": "electric field gradients and quadrupole couplings", "method": {"name": "r²SCAN+rVV10", "program": "dft", "known_error": "In our tests on 74 crystals, none a known magnet or with a U, 83 quadrupole couplings lay typically 10% from the measured ones, but small ones can be far off, and in four salts with nearly degenerate d orbitals Fe's Mössbauer splittings were mostly 1.6 to 3 times too large."}, "notes": ["The gradients are for atoms at rest. Vzz is the tensor's principal value of largest size. A coupling is the size of eQVzz/h, for the isotope's tabulated quadrupole moment Q (Stone, IAEA, INDC(NDS)-0833, 2021). A site's number counts its element's sites in the structure's order.", "Spin–orbit coupling is left out, which can move the gradients at and beside Am. In our tests it moved some heavy elements' by next to nothing, and Bi's in Bi₂Se₃ by over half.", "We haven't compared a gradient at Fr with measurement, so the known error doesn't cover it.", "The gradients are those of the magnetic state, whose order, uneven filling of the orbitals or slight distortion can give a site a gradient or an asymmetry that the structure's symmetry forbids. Where it makes a site's atoms differ, the largest is given. An NQR line leaves out the hyperfine field of that order, which would split it.", "The remaining notes are on the crystal's structure and ground state.", "Nearly all the compounds of Am and Fr from which the hull is built are copies of like elements' compounds, so a missing competing phase is likelier than usual.", "A partly filled 5f shell has several states in r²SCAN, and a calculation can end in one that is up to 0.1 eV per atom above the lowest, with another gap and another ranking of the magnetic orders. In our tests against measurement, r²SCAN bound trivalent americium too weakly, by about 0.8 eV for each Am atom, and tetravalent by 0.4. So it can make americium divalent where it really isn't.", "The ground state's moments on americium are the spins alone, without the orbital moments that spin–orbit coupling brings. In trivalent americium, the usual kind, the orbital moment cancels the spin, so americium may really have no moment.", "r²SCAN puts the filled 5f levels of americium too high and the empty ones too low, which can close a gap.", "r²SCAN+rVV10 can give a metal moments that are too large, or that the real one lacks, and can choose the wrong order."], "caution": "Some of these results are doubtful; see the notes after them.", "structure": {"cell": {"a": 3.993, "b": 15.435, "c": 10.372}, "sites": [["Fr", "4c", 0, 0.2624, 0.25], ["Cu", "4c", 0, 0.539, 0.25], ["Am", "4a", 0, 0, 0], ["S", "4c", 0, 0.9533, 0.25], ["S", "8f", 0, 0.3872, 0.5609]], "relaxed_in": "r²SCAN+rVV10", "starting_structure": "a guess, made by putting other elements into another crystal's structure, with its cell estimated from like compounds, by learned potentials and a fit to DFT's volumes"}, "values": {"sites": {"Fr": {"Vzz_1e21_V_per_m2": 18.5, "asymmetry": 0.77}, "Cu": {"Vzz_1e21_V_per_m2": -0.58, "asymmetry": 0.74, "Vzz_axis": "along a", "isotope": "63Cu", "quadrupole_coupling_size_MHz": 3.07, "highest_NQR_line_MHz": 1.67}, "Am": {"Vzz_1e21_V_per_m2": null}, "S1": {"Vzz_1e21_V_per_m2": 5.38, "asymmetry": 0.49, "isotope": "33S", "quadrupole_coupling_size_MHz": 9.03, "highest_NQR_line_MHz": 4.69}, "S2": {"Vzz_1e21_V_per_m2": 3.27, "asymmetry": 0.21, "isotope": "33S", "quadrupole_coupling_size_MHz": 5.48, "highest_NQR_line_MHz": 2.76}}}, "ground_state": {"method": "r²SCAN+rVV10", "program": "dft", "energy_above_hull_meV_per_atom": 0, "magnetic_order": "antiferromagnetic", "kind_of_order_is_decided_in_this_method": false}, "notes_on_the_results": {"notes": ["In 10²¹ V/m², Vzz comes out as +10.2 (asymmetry 0.12) at Am. That isn't given as a value, since the f shell may be partly filled, and this calculation can't be relied on for which of its orbitals are filled.", "At Cu, a coarser mesh of k-points changes the gradient by 9%.", "By Löwdin's projections, Cu's d orbitals hold 9.65 electrons, and dxy + dx²−y² − (dxz + dyz)/2 − dz² is −0.05, with z along the axis of Vzz. These counts move charge from anions to cations, so they compare only between sites with like neighbours, and to about 0.03 electron. A positive imbalance makes Vzz more positive, but uneven p orbitals, which aren't counted, often outweigh it.", "At Fr, S1 and S2, a coarser mesh of k-points may change the gradient by up to a quarter, or by 0.04 × 10²¹ V/m² where it is small.", "The remaining notes are on the crystal's structure and ground state.", "The magnetic order is undecided, since the lowest states are too close to rank with confidence."]}, "run_times": {"this_property": ["r²SCAN+rVV10 single point with electric field gradients, 2 runs (24 atoms, spin-polarised): 2.1 min (168 k-points) and 3.7 min (288 k-points) on 16 vCPUs (Intel Xeon).", "r²SCAN+rVV10 single point (24 atoms, 160 k-points, spin-polarised): 4.0 min on 16 vCPUs (Intel Xeon).", "Together these used 2.6 vCPU-hours."]}}